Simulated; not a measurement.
{"formula": "Ba2AuF6", "space_group": "Cmce", "property": "band gap and magnetic moments under pressure", "method": {"name": "r²SCAN, from cells of slightly less and more volume with the shape and atoms relaxed, at 0 K", "program": "dft", "known_error": "In our tests of r²SCAN on nine mostly stiff crystals without moments, the gap's dE/d ln V was on average 1.0 eV from the measured one and its dE/dP 7 meV per GPa, though a soft crystal's error per GPa can be many times that, and those tests say nothing of a magnet's slopes."}, "notes": ["The slopes leave out spin–orbit coupling, which can change them.", "The remaining notes are on the crystal's structure and ground state.", "r²SCAN can choose the wrong magnetic order, or give one to a crystal that really has none."], "caution": "Some of these results are doubtful; see the notes after them.", "structure": {"cell": {"a": 15.114, "b": 6.602, "c": 6.112}, "sites": [["Ba", "8d", 0.3403, 0, 0], ["Au", "4a", 0, 0, 0], ["F", "8d", 0.137, 0, 0], ["F", "8e", 0.25, 0.2484, 0.25], ["F", "8f", 0, 0.1891, 0.5869]], "relaxed_in": "r²SCAN", "starting_structure": "a guess, made by putting other elements into another crystal's structure, and relaxing or resizing it with learned potentials"}, "values": {"gap_slope_with_pressure_meV_per_GPa": -1.3, "gap_slope_with_log_volume_eV": 0.07, "least_direct_gap_slope_with_log_volume_eV": 1.02, "log_moment_slope_with_log_volume": 0.0, "hydrostatic_bulk_modulus_GPa": 49.7}, "ground_state": {"method": "r²SCAN", "program": "dft", "energy_above_hull_meV_per_atom": 79, "band_gap_eV": 1.19, "band_gap_with_spin_orbit_eV": 1.12, "magnetic_order": "ferromagnetic", "kind_of_order_is_decided_in_this_method": false}, "notes_on_the_results": {"notes": ["With 2% less and more volume (steps of 0.02 in ln V), and the shape and atoms relaxed, in the same magnetic order, the pressure changes by +1.07 and −0.91 GPa, which is a bulk modulus of 49.7 GPa. Each 1% of volume changes a by −0.16%, b by 0.26% and c by 0.90%.", "The r²SCAN gap changes by −2 meV when squeezed and by +1 meV when stretched, so dE/d ln V is 0.07 eV and dE/dP is −1.3 meV per GPa.", "The least direct gap changes by −20 meV when squeezed and by +20 meV when stretched, so its dE/d ln V is 1.02 eV and its dE/dP is −20.6 meV per GPa.", "The integral of the spin density's size, which is 0.13 μB per atom, changes by +0.02% when squeezed and by +0.01% when stretched, so d ln m/d ln V is 0.00. The net moment doesn't change.", "A small strain leads to a lower energy, so the structure may be unstable, and these results are for it with its symmetry kept.", "A slope of under 1 eV in the volume is within the method's error, so even its sign is unsure.", "The remaining notes are on the crystal's structure and ground state.", "The magnetic order is undecided, since the lowest states are too close to rank with confidence.", "Without a U, the gap in r²SCAN of a compound with moments on an open d shell can be several times too narrow."]}, "run_times": {"this_property": ["r²SCAN relaxation in a fixed cell, 8 runs (18 atoms, 120 k-points, spin-polarised): from 21 s (4 steps) to 55 s (5 steps) on 16 vCPUs (Intel Xeon), summing to 5.1 min.", "r²SCAN single point with band energies, 3 runs (18 atoms, 120 k-points, spin-polarised): from 26 s (bands at 54 k-points) to 41 s (bands at 55 k-points) on 16 vCPUs (Intel Xeon), summing to 94 s.", "Together these used 1.8 vCPU-hours."]}}